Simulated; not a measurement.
{"formula": "Y5Ni6", "space_group": "Cmmm", "property": "electric field gradients and quadrupole couplings", "method": {"name": "r²SCAN", "program": "our DFT code", "known_error": "In our tests on 74 crystals, 83 quadrupole couplings of various elements lay typically 10% from the measured ones, and within 25% four times in five, though small ones can be far off."}, "notes": ["The gradients are for atoms at rest. Vzz is the tensor's principal value of largest size. A coupling is the size of eQVzz/h, for the isotope's tabulated quadrupole moment Q (Stone, IAEA, INDC(NDS)-0833, 2021). A site's number counts its element's sites in the structure's order."], "caution": "Some of these results are doubtful; see the notes after them.", "structure": {"cell": {"a": 3.972, "b": 27.673, "c": 3.859}, "sites": [["Y", "2a", 0, 0, 0], ["Y", "4i", 0, 0.3863, 0], ["Y", "4j", 0, 0.1968, 0.5], ["Ni", "4i", 0, 0.2756, 0], ["Ni", "4j", 0, 0.0871, 0.5], ["Ni", "4j", 0, 0.4589, 0.5]], "relaxed_in": "r²SCAN", "starting_structure": "a calculated one from the Alexandria database"}, "values": {"sites": {"Y1": {"Vzz_1e21_V_per_m2": -3.88, "asymmetry": 0.45}, "Y2": {"Vzz_1e21_V_per_m2": -3.21, "asymmetry": 0.11}, "Y3": {"Vzz_1e21_V_per_m2": -2.37, "asymmetry": 0.56}, "Ni1": {"Vzz_1e21_V_per_m2": 2.84, "asymmetry": 0.16, "Vzz_axis": "along c", "isotope": "61Ni", "quadrupole_coupling_size_MHz": 11.1, "highest_NQR_line_MHz": 5.59}, "Ni2": {"Vzz_1e21_V_per_m2": 1.86, "asymmetry": 0.38, "Vzz_axis": "along c", "isotope": "61Ni", "quadrupole_coupling_size_MHz": 7.3, "highest_NQR_line_MHz": 3.74}, "Ni3": {"Vzz_1e21_V_per_m2": -2.39, "asymmetry": 0.21, "Vzz_axis": "along a", "isotope": "61Ni", "quadrupole_coupling_size_MHz": 9.35, "highest_NQR_line_MHz": 4.71}}}, "ground_state": {"method": "r²SCAN", "program": "our DFT code", "energy_above_hull_meV_per_atom": 7, "magnetic_order": "none"}, "notes_on_the_results": {"notes": ["By Löwdin's projections, Ni1's d orbitals hold 8.91 electrons, and dxy + dx²−y² − (dxz + dyz)/2 − dz² is −0.03, with z along the axis of Vzz; Ni2's d orbitals hold 8.90 electrons, and dxy + dx²−y² − (dxz + dyz)/2 − dz² is −0.06, with z along the axis of Vzz; Ni3's d orbitals hold 8.91 electrons, and dxy + dx²−y² − (dxz + dyz)/2 − dz² is −0.01, with z along the axis of Vzz. These counts move charge from anions to cations, so they compare only between sites with like neighbours, and to about 0.03 electron. A positive imbalance makes Vzz more positive, but uneven p orbitals, which aren't counted, often outweigh it.", "The gradient at Ni1, Ni2 and Ni3 is less sure than the known error says. In our repeats of gradients over 0.3 × 10²¹ V/m² that passed our other checks, our DFT code's and VASP's sizes differed by over a quarter at 17 of 48 sites of Ni and 12 of 44 of Ir, against 4% of all others.", "At Y1, Y2 and Y3, a coarser mesh of k-points may change the gradient by up to a quarter, or by 0.04 × 10²¹ V/m² where it is small."]}, "run_times": {"this_property": ["Our DFT code, r²SCAN single point with electric field gradients (11 atoms, 896 k-points): 27 s on 16 vCPUs (AMD EPYC).", "Our DFT code, r²SCAN single point with electric field gradients (11 atoms, 440 k-points): 48 s on 4 vCPUs (AMD EPYC).", "Our DFT code, r²SCAN single point (11 atoms, 440 k-points): 67 s on 4 vCPUs (AMD EPYC).", "Together these used 15 vCPU-minutes."]}}